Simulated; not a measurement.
{"formula": "Cr2S3", "space_group": "P2_1/m", "property": "lattice thermal conductivity", "of": {"temperature_K": 600}, "method": {"name": "the phonons' Boltzmann equation with three-phonon, four-phonon and isotope scattering but none by spins, and wave-like tunnelling between branches, on forces from r²SCAN", "program": "The DFT code, phono3py 4.13 and FourPhonon 1.3, with our own scripts for the force constants", "known_error": "In our test of r²SCAN near 300 K on 44 crystals that are bonded in three dimensions, it lay typically 13% above single crystals' measured values and 50% above polycrystals', and one in ten was off by a factor of 2. None of those was a metal or a magnet, or held hydrogen."}, "notes": ["The conductivity is a mean over directions, for the perfect lattice as it is at 0 K, whether or not that survives to this temperature.", "The force constants were fitted to the forces in 70 randomly displaced supercells, with Born charges found by perturbation theory with PBEsol+U, on the crystal as relaxed in that, with a U of 2.8 eV on Cr.", "The forces are those of the antiferromagnetic state that was calculated, at 0 K. Heat that the spins carry is left out, and so is their scattering of phonons. That scattering would lower the lattice's part, above all where the spins are disordered. In our test at 300 K, MnF₂, MnO and MnTe, and NiO and Fe₂O₃ with a U, came out at 0.7 to 1.4 times their measured conductivities, but Cr₂O₃ at 3.4 times.", "The strongest bonds set the cubic forces' share, which says little of a loosely held atom.", "The carriers' medians are weighted by the heat that each mode carries, and that of the free path needn't be the product of the other two. These medians follow whichever modes still carry the heat, so more scattering can raise them.", "The carriers' speed along a direction is only its part that way, and the figures that name no direction are of the mean.", "Branches are counted from the lowest at each wavevector.", "The phonons' mesh has 945 wavevectors, and a listed mode's share of the heat is that of all its equivalent wavevectors together. The modes nearest Γ also stand for the longer waves that the mesh misses, so their shares, and those of the lowest frequencies, depend on the mesh.", "Tunnelling between branches is in the conductivity, and is left out of the shares of the heat and of the medians.", "An element's sites are numbered in the order in which the structure lists them.", "The heat capacity and the diffusivity too are the vibrations' alone.", "Wavevectors q are in the reciprocal axes of the conventional cell.", "The remaining notes are on the crystal's structure and ground state.", "r²SCAN can choose the wrong magnetic order, or give one to a crystal that really has none."], "caution": "The crystal's structure or ground state is in some doubt; see the notes after the results.", "values": {"conductivity_W_per_m_K": 5.9, "conductivity_by_axis_W_per_m_K": {"a": 4.0, "b": 9.3, "c": 4.0}, "principal_conductivities_W_per_m_K": [3.4, 5.0, 9.3], "isotopically_pure_conductivity_W_per_m_K": 5.9, "conductivity_in_100_nm_grains_W_per_m_K": 4.3, "conductivity_by_axis_within_one_100_nm_grain_W_per_m_K": {"a": 2.6, "b": 7.3, "c": 2.7}, "frequency_below_which_heat_is_carried_in_100_nm_grains_cm-1": {"50%": 91, "90%": 180}, "percent_of_heat_by_the_lowest_three_branches_in_100_nm_grains": 70, "lattice_thermal_diffusivity_mm2_per_s": 2.6, "isochoric_heat_capacity_MJ_per_m3_K": 2.28, "heat_carriers": {"median_free_path_nm": 28, "median_speed_km_per_s": 3.1, "median_lifetime_ps": 8.2, "percent_of_heat_capacity_that_carries_half_the_heat": 1.5}, "heat_carriers_along_the_best_direction": {"median_speed_km_per_s": 2.5, "median_lifetime_ps": 6.1, "percent_of_heat_capacity_that_carries_half_the_heat": 1.8}, "heat_carriers_along_the_worst_direction": {"median_speed_km_per_s": 2.1, "median_lifetime_ps": 13, "percent_of_heat_capacity_that_carries_half_the_heat": 0.4}, "frequency_below_which_heat_is_carried_cm-1": {"50%": 77, "90%": 159}, "percent_of_heat_by_frequency_cm-1": {"0 to 40": 19, "40 to 60": 18, "60 to 80": 16, "80 to 100": 14, "100 to 120": 10, "120 to 140": 9, "140 to 160": 5, "160 to 180": 3, "180 to 200": 3, "over 200": 5}, "percent_of_heat_by_branch": {"1": 25, "2": 25, "3": 27, "4": 5, "5": 4, "6": 2, "7 to 30": 11}, "modes_that_carry_the_most_heat": [{"branch": 3, "at": "q = (0, 1/15, 0)", "equivalent_wavevectors": 2, "frequency_cm-1": 42, "speed_km_per_s": 6.5, "lifetime_ps": 30, "percent_of_heat": 2.2}, {"branch": 3, "at": "q = (1/9, 0, 0)", "equivalent_wavevectors": 2, "frequency_cm-1": 35, "speed_km_per_s": 5.4, "lifetime_ps": 42, "percent_of_heat": 2.0}, {"branch": 3, "at": "q = (0, 0, 1/7)", "equivalent_wavevectors": 2, "frequency_cm-1": 32, "speed_km_per_s": 5.8, "lifetime_ps": 37, "percent_of_heat": 1.8}, {"branch": 3, "at": "q = (1/9, 1/15, 0)", "equivalent_wavevectors": 4, "frequency_cm-1": 54, "speed_km_per_s": 6.1, "lifetime_ps": 15, "percent_of_heat": 1.6}, {"branch": 2, "at": "q = (0, 1/15, 1/7)", "equivalent_wavevectors": 4, "frequency_cm-1": 31, "speed_km_per_s": 3.7, "lifetime_ps": 34, "percent_of_heat": 1.3}, {"branch": 1, "at": "q = (1/9, 0, −1/7)", "equivalent_wavevectors": 2, "frequency_cm-1": 22, "speed_km_per_s": 2.9, "lifetime_ps": 95, "percent_of_heat": 1.3}, {"branch": 1, "at": "q = (0, 1/15, 1/7)", "equivalent_wavevectors": 4, "frequency_cm-1": 27, "speed_km_per_s": 3.2, "lifetime_ps": 36, "percent_of_heat": 1.1}, {"branch": 2, "at": "q = (1/9, 1/15, 0)", "equivalent_wavevectors": 4, "frequency_cm-1": 33, "speed_km_per_s": 3.6, "lifetime_ps": 28, "percent_of_heat": 1.1}], "heat_capacity_weighted_anharmonic_linewidth_percent_of_frequency": 1.7, "cubic_forces_at_classical_thermal_displacements_percent_of_harmonic": 22, "four_phonon_percent_of_heat_carrying_phonons_scattering": 7, "tunnelling_percent_of_conductivity": 3}, "structure": {"cell": {"a": 6.011, "b": 3.449, "c": 8.68, "beta": 102.9}, "sites": [["Cr", "2e", 0.1369, 0.25, 0.1595], ["Cr", "2e", 0.2728, 0.25, 0.5109], ["S", "2e", 0.5232, 0.25, 0.334], ["S", "2e", 0.7715, 0.25, 0.9963], ["S", "2e", 0.962, 0.25, 0.652]], "relaxed_in": "r²SCAN", "starting_structure": "a calculated one from the Alexandria database"}, "ground_state": {"method": "r²SCAN", "program": "dft", "energy_above_hull_meV_per_atom": 13, "magnetic_order": "antiferromagnetic"}, "notes_on_the_results": {"notes": ["The direction of the lowest principal value lies 37° from c.", "The conductivity would be 8% higher without four-phonon scattering, and 1% lower in the relaxation-time approximation.", "Our own correction for the longest sound waves, which phono3py's mesh samples poorly, gives 10% of the conductivity.", "The grains' walls are taken to scatter every phonon. The conductivity in grains includes 0.21 W/(m K) of tunnelling, which was calculated again with the walls' scattering added to the modes' widths. The values by axis within one grain include tunnelling.", "Tunnelling isn't calculated again for the mean values without four-phonon scattering and with one isotope of each element, but is held at 0.20 W/(m K).", "By the fitted force constants, the lowest optical mode at Γ is 110 cm⁻¹, moving the atoms mostly along b, with 62% of its kinetic energy on Cr (33% on Cr1 and 30% on Cr2) and 38% on S (22% on S2 and 13% on S1); and the lowest mode of the waves that double the cell, at q = (0, 0, 1/2), is 50 cm⁻¹, moving the atoms mostly along a, with 52% of its kinetic energy on Cr (38% on Cr2 and 14% on Cr1) and 48% on S (21% on S1 and 20% on S3). A mode can be low because its atoms are heavy, so these shares needn't show which atom is held most loosely.", "A separate calculation of its harmonic spectrum, by frozen waves, found no imaginary mode at its own wavevectors.", "The remaining notes are on the crystal's structure and ground state.", "The crystal lies 13 meV per atom above another structure of this formula, a measured one (COD 9007441) in space group R-3.", "Against the structure on which the magnetic orders were first compared, the lowest one's relaxation strains the crystal by up to 1.2% and shifts atoms by up to 0.08 Å.", "Without a U, the gap in r²SCAN of a compound with moments on an open d shell can be several times too narrow."]}, "run_times": {"this_property": ["Drawing of randomly displaced supercells: 1 s on 4 vCPUs (Intel Xeon).", "r²SCAN single point, 74 runs (spin-polarised): from 15 s (60 atoms, 2×2×2 k-mesh) to 2.5 min (100 atoms, 2×2×2 k-mesh) on 16 vCPUs, summing to 81 min.", "PBEsol+U single point (20 atoms, 30 k-points, spin-polarised): 19 s on 4 vCPUs (Intel Xeon).", "PBEsol+U single point, 2 runs (20 atoms, spin-polarised): 11 s (128 k-points) and 11 s (120 k-points) on 16 vCPUs (Intel Xeon).", "PBEsol+U relaxation (20 atoms, 60 k-points, spin-polarised, 5 steps): 16 s on 16 vCPUs (Intel Xeon).", "PBEsol+U single point with band energies, 3 runs (20 atoms, 120 k-points, spin-polarised): from 15 s (bands at 15 k-points) to 37 s (bands at 139 k-points) on 16 vCPUs (Intel Xeon), summing to 73 s.", "PBEsol+U DFPT permittivity and Born charges with their ground state (20 atoms, 72 k-points, further k-points of its own for the field's response, spin-polarised): 5.1 min on 16 vCPUs (Intel Xeon).", "phono3py and FourPhonon, phonon Boltzmann transport with three-phonon scattering and randomly sampled four-phonon processes, after a fit of force constants to given forces (10 atoms, 945 three-phonon q-points): 5.1 min on 16 vCPUs (Intel Xeon).", "Together these used 25 vCPU-hours."]}}